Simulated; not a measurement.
{"formula": "MgTi4Se8", "space_group": "R-3m", "property": "plasma frequency and Fermi velocity", "method": {"name": "r²SCAN", "program": "The DFT code and BoltzTraP2 26.3.1", "known_error": "In our tests on 28 metals, its plasma frequencies missed the measured ones by 13% in the median and were mostly too high, most of all in the magnets Fe and FeSn, at 1.7 and 2.6 times the measured."}, "notes": ["BoltzTraP2 interpolated the bands from 231 irreducible k-points. The sums over the Fermi surface are at 300 K, without spin–orbit coupling. The plasma frequency is Drude's, unscreened. All electrons are taken to have one mean free path λ, which isn't calculated. Correlations that make electrons heavier are left out.", "These are the figures of the magnetic order that is given, and can change much with that order.", "The remaining notes are on the crystal's structure and ground state.", "Without a U, r²SCAN can turn an insulating sulfide or selenide with moments into a metal, as r²SCAN did GaV₄S₈ in our tests, though most such metals had no gap in HSE06 either.", "r²SCAN can give a metal moments that are too large, or that the real one lacks, and can choose the wrong order."], "structure": {"cell": {"a": 7.2, "c": 19.447}, "sites": [["Mg", "3a", 0, 0, 0], ["Ti", "3b", 0, 0, 0.5], ["Ti", "9d", 0.5, 0, 0.5], ["Se", "6c", 0, 0, 0.2437], ["Se", "18h", 0.1662, 0.8338, 0.5789]], "relaxed_in": "r²SCAN", "starting_structure": "a calculated one, made by putting other elements into a structure from the Materials Project or the Crystallography Open Database and relaxing it with the learned potential PET-OMat"}, "values": {"plasma_frequency_eV": 1.89, "rms_fermi_velocity_1e5_m_per_s": 2.52, "resistivity_times_mean_free_path_1e-16_ohm_m2": 37.9, "lowest_plasma_frequency_eV": 0.8, "highest_plasma_frequency_eV": 2.24, "resistivity_times_mean_free_path_along_best_axis_1e-16_ohm_m2": 27.2, "resistivity_times_mean_free_path_along_worst_axis_1e-16_ohm_m2": 173, "spin_polarisation_of_current_percent": 62}, "ground_state": {"method": "r²SCAN", "program": "dft", "energy_above_hull_meV_per_atom": 20, "magnetic_order": "ferromagnetic"}, "notes_on_the_results": {"notes": ["The plasma frequency is 2.24 eV in the ab plane and 0.80 along c, with a root mean square of 1.89.", "The resistivity times λ is 27.2 × 10⁻¹⁶ Ω m² in the ab plane and 173 along c, with a harmonic mean of 37.9.", "The mean plasma frequency is 1.70 eV for the majority spin and 0.82 eV for the minority spin, which add in squares. In these sums the two spins have 0.39 and 0.09 states per eV and atom, with root-mean-square velocities of 2.51 and 2.53 × 10⁵ m/s. With one relaxation time, the current's spin polarisation is 62%, in favour of the majority spin.", "The remaining notes are on the crystal's structure and ground state.", "Another structure of this formula, one from Alexandria in space group C2/m, lies 17 meV per atom below the crystal."]}, "run_times": {"this_property": ["r²SCAN single point with band energies, 5 runs (13 atoms, 400 k-points, spin-polarised): from 17 s (bands at 85 k-points) to 1.9 min (bands at 320 k-points) on 16 vCPUs, summing to 4.3 min.", "BoltzTraP2, band interpolation and Boltzmann transport, 3 runs (13 atoms, 11 bands): from 3 s (40 irreducible k-points) to 5 s (231 irreducible k-points) on 4 vCPUs (AMD EPYC), summing to 11 s.", "Together these used 70 vCPU-minutes."]}}